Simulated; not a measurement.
{"formula": "Ag2ZnSnS4", "space_group": "I-42m", "property": "Bader charges", "method": {"name": "r²SCAN, with Bader's analysis of the density", "program": "our DFT code", "known_error": "In our tests on over 100 crystals, our DFT code's and VASP's mean charges of an element differed by 0.01 e in the median, and by about 0.3 e at most, in perchlorates, where our DFT code's match a calculation with all the electrons."}, "notes": ["A Bader charge is not an oxidation state: in a salt it's usually smaller, and in an alloy it also counts how the atoms share the space.", "Our own script averages the atoms' charges, and gives any maximum of the density on a bond between two like atoms of a non-metal or metalloid to those atoms.", "The values leave out spin–orbit coupling.", "The remaining notes are on the crystal's structure and ground state.", "A real form can lie above another if it is made at high pressure or temperature. DFT can also misrank two forms, as r²SCAN puts rutile above anatase, and hcp Co above bcc.", "r²SCAN puts Cu's and Ag's filled d levels too high, so such a compound's gap is typically 0.6 to 1.1 eV too narrow, and can close."], "caution": "The crystal's structure or ground state is in some doubt; see the notes after the results.", "values": {"mean_charges_e": {"Ag": 0.44, "Zn": 0.97, "Sn": 1.59, "S": -0.86}, "mean_basin_volumes_Å3": {"Ag": 22.2, "Zn": 13.5, "Sn": 18.6, "S": 26.7}}, "structure": {"cell": {"a": 5.48, "c": 12.211}, "sites": [["Ag", "4d", 0, 0.5, 0.25], ["Zn", "2a", 0, 0, 0], ["Sn", "2b", 0, 0, 0.5], ["S", "8i", 0.2443, 0.2443, 0.1145]], "relaxed_in": "r²SCAN", "starting_structure": "a calculated one from the Materials Project"}, "ground_state": {"method": "r²SCAN", "program": "our DFT code", "energy_above_hull_meV_per_atom": 20, "magnetic_order": "none"}, "notes_on_the_results": {"notes": ["The remaining notes are on the crystal's structure and ground state.", "The crystal lies 20 meV per atom above another structure of this formula, one from Alexandria in space group I-4."]}, "run_times": {"this_property": ["Our DFT code, r²SCAN single point with Bader charges (8 atoms, 200 k-points): 9 s on 4 vCPUs (AMD EPYC)."]}}